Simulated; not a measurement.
{"formula": "CuB0.5Fe0.5S2", "space_group": "I-42d", "property": "random alloy", "of": {"alloy": "CuB1-xFexS2", "x": 0.5}, "method": {"name": "r²SCAN on a special quasirandom cell of 64 atoms, at 0 K and without the entropy of mixing; the gap is HSE06's without spin–orbit coupling, from that cell's highest filled level to its lowest empty one", "program": "The DFT code, and icet 4.0 for the arrangement", "known_error": "In our tests on 44 magnetic insulators of 3d metals, HSE06 missed the measured gap, mostly an edge of absorption, by 0.7 eV on average, and was usually too wide."}, "notes": ["Those differ slightly, which adds to the error of any difference between the runs, and can by itself fail a check.", "The gap is that of one small arrangement, whose outermost levels may lie on a few atoms, so it can differ in a larger cell.", "Without a U, r²SCAN's gap in a compound with moments on an open d shell can be several times too narrow, or missing.", "HSE06 can hold up the moments of an open d shell, and open a false gap in a compound that is really a metal, or make a real gap far too wide.", "r²SCAN can choose the wrong magnetic order for an end member, or give one to a crystal that really has none.", "The distances are means over each shared site's 4 nearest atoms.", "Our list of phases has no other structure of this formula, so none was compared."], "structure": {"cell": {"a": 5.108, "c": 9.798}, "sites": [["Cu", "4a", 0, 0, 0], [{"B": 0.5, "Fe": 0.5}, "4b", 0, 0, 0.5], ["S", "8d", 0.279, 0.25, 0.125]], "relaxed_in": "r²SCAN", "starting_structure": "one between the relaxed CuBS2 and CuFeS2, both begun in the structure of CuBS2, which is a calculated one from the Materials Project"}, "values": {"band_gap_eV": 1.52, "mixing_energy_meV_per_atom": 25.5, "interaction_parameter_eV_per_shared_site": 0.408, "formation_energy_eV_per_atom": -0.467, "net_spin_moment_μB_per_atom": 0.0, "mean_sizes_of_spin_moments_in_atomic_spheres_μB": {"Fe": 3.29}, "density_g_per_cm3": 4.18, "volume_Å3_per_atom": 15.98, "volume_above_vegards_law_percent": 0.1, "mean_nearest_neighbour_distances_Å": {"B–S": 1.97, "Fe–S": 2.24}}, "ground_state": {"method": "r²SCAN", "program": "dft", "energy_above_hull_meV_per_atom": 26}, "notes_on_the_results": {"notes": ["The cell's spins were started in the antiferromagnetic order that was found for CuFeS2. No other start was tried, so a lower state may exist, and a real alloy's spins may be disordered. The mixing energy is taken from each end member's own lowest state, which for CuBS2 has no moments.", "The structure is the supercell's average, in CuBS2's symmetry, and the atoms lie up to 0.35 Å from its sites. A learned potential took the relaxation's first steps, and DFT finished it.", "The formation energy is relative to fcc Cu, α-rhombohedral B, ferromagnetic bcc Fe and orthorhombic S₈."]}, "run_times": {"this_property": ["r²SCAN single point, 15 runs (8 atoms): from 6 s (75 k-points, spin-polarised) to 40 s (600 k-points, spin-polarised) on 4 vCPUs (AMD EPYC), summing to 4.1 min.", "r²SCAN single point, 5 runs (spin-polarised): from 14 s (16 atoms, 128 k-points, light settings) to 3.5 min (64 atoms, 48 k-points) on 16 vCPUs (AMD EPYC), summing to 4.6 min.", "r²SCAN relaxation, 2 runs (8 atoms): 6 s (75 k-points, 5 steps) and 21 s (5×5×5 k-mesh, spin-polarised, 6 steps) on 4 vCPUs (AMD EPYC).", "r²SCAN relaxation, 5 runs (spin-polarised, 5 steps): from 13 s (8 atoms, 245 k-points) to 4.2 min (64 atoms, 3×3×3 k-mesh) on 16 vCPUs (AMD EPYC), summing to 5.2 min.", "r²SCAN single point with band energies, 2 runs (8 atoms, 75 k-points): 5 s (bands at 3 k-points) and 8 s (bands at 61 k-points) on 4 vCPUs (AMD EPYC).", "r²SCAN single point with band energies, 4 runs (spin-polarised): from 13 s (8 atoms, 245 k-points, bands at 15 k-points) to 9.5 min (64 atoms, 48 k-points, bands at 106 k-points) on 16 vCPUs (AMD EPYC), summing to 17 min.", "The learned potential PET-OMat, first guess at the structure, which DFT may not use (8 atoms): 7 s on 4 vCPUs (Intel Xeon).", "r²SCAN single point (8 atoms, 75 k-points, spin-polarised): 15 s on 4 vCPUs (AMD EPYC).", "The learned potential PET-OMat, relaxations of the shaken end members, with the choice of their supercell (64 atoms): 18 s on 4 vCPUs (Intel Xeon).", "icet and the learned potential PET-OMat, search for a special quasirandom structure, and its relaxation to start DFT from (64 atoms): 30 s on 4 vCPUs (Intel Xeon).", "HSE06 single point with band energies (64 atoms, 8 k-points, bands at 2 k-points, spin-polarised): 4.9 min on 32 vCPUs (AMD EPYC).", "Together these used 10 vCPU-hours.", "Its runs, timed or not, include those on its pure end members."]}}